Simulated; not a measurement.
{"formula": "CaAl2Si2O7(OH)2·H2O", "space_group": "Cmcm", "property": "effective masses", "method": {"name": "r²SCAN without spin–orbit coupling or phonons, as the bare bands' conductivity masses, averaged over each edge's carriers at 300 K", "program": "The DFT code and BoltzTraP2 26.3.1", "known_error": "In our tests against HSE06 with spin–orbit coupling, r²SCAN's mean masses were 8% off for the electrons of 12 semiconductors and 13% off for the holes of nine, which were mostly too light."}, "notes": ["A carrier's mass is the harmonic mean over directions.", "The distance to the next band is the least at one k-point, among the states within 0.1 eV of the edge.", "Values are capped at 50 mₑ. A heavier mass is only rough, and the interpolation's noise can make it far too light.", "The remaining notes are on the crystal's structure and ground state.", "The gap in r²SCAN is typically 20 to 30% too narrow, by our tests."], "structure": {"cell": {"a": 5.823, "b": 8.824, "c": 13.136}, "sites": [["Ca", "4c", 0, 0.1656, 0.25], ["Al", "8d", 0.25, 0.25, 0], ["H", "8f", 0, 0.0348, 0.5644], ["H", "8f", 0, 0.1645, 0.6882], ["Si", "8f", 0, 0.4826, 0.6327], ["O", "4c", 0, 0.4502, 0.25], ["O", "4c", 0, 0.8962, 0.25], ["O", "8f", 0, 0.1427, 0.552], ["O", "8f", 0, 0.3602, 0.0652], ["O", "16h", 0.2293, 0.3819, 0.6153]], "relaxed_in": "r²SCAN", "starting_structure": "a measured one from the Crystallography Open Database"}, "values": {"electron_mass_mₑ": 0.47, "electron_masses_by_direction_mₑ": {"along c": 0.46, "along b": 0.47, "along a": 0.47}, "electron_density_of_states_mass_mₑ": 0.46, "effective_density_of_conduction_states_at_300_K_per_cm3": 8e+18, "conduction_bottom_at": "Γ", "distance_to_the_next_conduction_band_eV": 0.8, "hole_mass_mₑ": 2.4, "hole_masses_by_direction_mₑ": {"along a": 1.3, "along b": 2.3, "along c": "over 50"}, "hole_density_of_states_mass_mₑ": 3.6, "effective_density_of_valence_states_at_300_K_per_cm3": 1.7e+20, "valence_top_at": "Γ", "distance_to_the_next_valence_band_eV": 0.0}, "ground_state": {"method": "r²SCAN", "program": "dft", "energy_above_hull_meV_per_atom": 0, "magnetic_order": "none"}, "notes_on_the_results": {"notes": ["Holes, whose edge lies at Γ: 1.27 mₑ along a, 2.32 along b and 54 along c, with a harmonic mean of 2.43. Their density-of-states mass, with all bands and valleys, is 3.55 mₑ. At the edge's own wavevector, the next band lies 0.03 eV lower. Among the states within 0.1 eV of the edge, that vertical distance falls to zero."]}, "run_times": {"this_property": ["r²SCAN single point with band energies, 6 runs (38 atoms, 32 k-points): from 9 s (bands at 21 k-points) to 27 s (bands at 320 k-points) on 16 vCPUs (AMD EPYC), summing to 1.8 min.", "BoltzTraP2, band interpolation and Boltzmann transport (38 atoms, 8 bands, 244 irreducible k-points): 14 s on 4 vCPUs (AMD EPYC).", "Together these used 29 vCPU-minutes."]}}